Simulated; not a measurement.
{"formula": "C6H8ClNO", "space_group": "P2_1/c", "property": "relaxed structure and formation energy", "method": {"name": "r²SCAN+rVV10", "program": "dft", "known_error": "On molecular and organic crystals with hydrogen in our tests, none with a Hubbard U, it put 14 formation energies 0.1 eV per atom below their measured enthalpies, and made volumes 5% too small, on average. Its competing phases and elements may have used any of our builds. Put on one zero, their energies agreed within 0.13 meV per atom in nine of ten, but about one magnetic run in fifty ended in another state."}, "notes": ["The hull is built from a list of measured and predicted phases of these elements, in the same method. Most of those were relaxed by a learned potential and then loosely by DFT, which in a few left the potential's cell as it was.", "The formation energy leaves out zero-point energy, which matters with so much hydrogen, and in our tests those of compounds rich in N–H bonds lay 0.06 to 0.19 eV per atom below their measured enthalpies.", "The cohesive energy is relative to free atoms, and not to free molecules.", "An organic compound can lie far above the hull and still keep, since its bonds change only over high barriers.", "The groups are judged by their atoms' distances, and leave out bonds to metals.", "A label such as C1 counts that element's sites, in the structure's order.", "The formation energy is relative to graphite, H₂ molecules, O₂ molecules, N₂ molecules and Cl₂ molecules.", "In a crystal of molecules, the gap in r²SCAN+rVV10 was typically 35 to 45% narrower than by G₀W₀ in our tests."], "values": {"formation_energy_eV_per_atom": -0.276, "energy_above_hull_meV_per_atom": 200, "cohesive_energy_eV_per_atom": 4.62, "band_gap_eV": 3.4, "gap_is_direct": true, "least_direct_gap_eV": 3.4, "density_g_per_cm3": 1.5, "volume_Å3_per_atom": 9.49, "magnetic_order": "none", "covalent_groups_of_non_metals_per_formula_unit": {"C6H8NO": 1}, "dimensions_of_bonding": 0, "is_polar": false, "nearest_neighbours_Å": {"H–O": 0.99, "H–N": 1.04, "C–H": 1.08, "C–N": 1.34, "H–Cl": 2.03}, "neighbours": {"C1": "2 H at 1.10 Å (106° apart), 1 O at 1.40 Å and 1 C at 1.50 Å (O–C–C 112°)", "C2, C4 and C5": "1 H at 1.08 Å and 2 C at 1.37 to 1.40 Å (C–C–C 118 to 121°)", "C3": "1 N at 1.34 Å and 2 C at 1.39 and 1.50 Å", "C6": "1 H at 1.08 Å, 1 N at 1.35 Å and 1 C at 1.37 Å (N–C–C 120°)", "H1, H2, H3, H4, H7 and H8": "1 C at 1.08 to 1.10 Å", "H5": "1 N at 1.04 Å, facing 1 Cl at 2.14 Å (N–H···Cl 147°)", "H6": "1 O at 0.99 Å, facing 1 Cl at 2.03 Å (O–H···Cl 168°)", "O": "1 H at 0.99 Å and 1 C at 1.40 Å", "N": "1 H at 1.04 Å and 2 C at 1.34 and 1.35 Å (C–N–C 124°)", "Cl": "1 H at 2.03 Å"}, "lowest_mixture_of_other_formulas": [{"formula": "NH4Cl", "space_group": "P-43m", "share_of_atoms": 0.353, "formation_energy_eV_per_atom": -0.706, "structure_is_from": "the Materials Project"}, {"formula": "C", "share_of_atoms": 0.324}, {"formula": "H2O", "space_group": "R-3", "share_of_atoms": 0.176, "formation_energy_eV_per_atom": -1.067, "structure_is_from": "the Materials Project"}, {"formula": "CH4", "space_group": "I-43m", "share_of_atoms": 0.147, "formation_energy_eV_per_atom": -0.258, "structure_is_from": "the Materials Project"}], "energy_above_that_mixture_meV_per_atom": 200}, "measured": ["Measured at 173 K: a = 7.069 Å, b = 8.083 Å, c = 12.698 Å and β = 110.90° (Ottley et al., Acta Crystallographica E, 2008; COD 2219915). The relaxed volume is 4.8% smaller. In the measured cell, the relaxed fractional coordinates put every atom but H within 0.10 Å of its measured place, and every H within 0.26 Å. A measured place of H is often rough, above all where it was found with X-rays, which hardly see H and put it too near the atom that it is bonded to.", "Measured: volume 9.97 Å³/atom (173 K, diffraction)."], "structure": {"cell": {"a": 6.8, "b": 8.109, "c": 12.509, "beta": 110.66}, "sites": [["C", "4e", 0.1396, 0.1711, 0.4942], ["C", "4e", 0.1487, 0.4005, 0.3563], ["C", "4e", 0.18, 0.1555, 0.9659], ["C", "4e", 0.197, 0.5626, 0.3407], ["C", "4e", 0.2758, 0.6687, 0.434], ["C", "4e", 0.3052, 0.6078, 0.5412], ["H", "4e", -0.0228, 0.138, 0.4429], ["H", "4e", 0.0931, 0.1833, 0.7845], ["H", "4e", 0.1778, 0.6057, 0.2557], ["H", "4e", 0.2414, 0.0895, 0.4664], ["H", "4e", 0.2846, 0.0913, 0.1363], ["H", "4e", 0.3091, 0.0967, 0.6459], ["H", "4e", 0.3166, 0.7047, 0.9233], ["H", "4e", 0.3704, 0.679, 0.6192], ["O", "4e", 0.172, 0.3473, 0.1107], ["N", "4e", 0.2555, 0.05, 0.0533], ["Cl", "4e", 0.4254, 0.0406, 0.3155]], "relaxed_in": "r²SCAN+rVV10", "before_relaxation": {"source": "a measured one from the Crystallography Open Database", "space_group": "P2_1/c", "cell": {"a": 7.069, "b": 8.083, "c": 12.698, "beta": 110.9}, "sites": [["C", "4e", 0.1524, 0.1715, 0.4932], ["C", "4e", 0.1587, 0.4061, 0.3598], ["C", "4e", 0.1888, 0.1528, 0.9674], ["C", "4e", 0.2035, 0.568, 0.3459], ["C", "4e", 0.277, 0.6739, 0.438], ["C", "4e", 0.3057, 0.6116, 0.5429], ["H", "4e", 0.015, 0.1402, 0.4476], ["H", "4e", 0.1087, 0.1636, 0.7978], ["H", "4e", 0.1844, 0.6074, 0.274], ["H", "4e", 0.2442, 0.0993, 0.4734], ["H", "4e", 0.283, 0.086, 0.118], ["H", "4e", 0.2901, 0.104, 0.6403], ["H", "4e", 0.3058, 0.716, 0.9285], ["H", "4e", 0.3571, 0.6789, 0.6062], ["O", "4e", 0.1814, 0.3497, 0.1082], ["N", "4e", 0.2593, 0.0474, 0.054], ["Cl", "4e", 0.4194, 0.0373, 0.3124]]}}, "notes_on_the_results": {"notes": ["DFT reaches this structure both by itself and after a learned potential has taken the relaxation's first steps. No distortion of lower symmetry was looked for, except any that an order of spins or orbitals brings, so the crystal may be unstable against one.", "The strongest bonds, judged by their lengths, form separate C₆H₈ON groups and single Cl atoms, and the shortest contact between those is H–Cl at 2.03 Å. Between atoms other than H it is O–Cl at 3.00 Å.", "Another structure of this formula, a measured one (COD 7207517) in space group P2_1/c too, made of separate Cl and C₆H₈ON groups whose atoms are bonded differently, lies 37 meV per atom below the crystal. That structure has a formation energy of −0.312 eV per atom and 9.5 Å³ per atom, and is listed with 68 atoms in its primitive cell. On its own mesh of k-points, that structure's gap is 3.9 eV in r²SCAN+rVV10.", "No moments survive from a start with parallel spins.", "The band gap is direct, at a point near k = (0.08, 0, −0.37). The conduction bands are as low at Γ, to within 0.01 eV. Here k is in the reciprocal axes of the conventional cell."]}, "run_times": {"relaxation_and_ground_state": ["The learned potential PET-MAD, first guess at the structure, which DFT may not use (68 atoms): 24 s on 4 vCPUs (Intel Xeon).", "r²SCAN+rVV10 single point, 2 runs (68 atoms, 18 k-points, spin-polarised): 10 to 31 s each on 16 vCPUs.", "r²SCAN+rVV10 relaxation, 3 runs (68 atoms): from 18 s (72 k-points, 2 steps) to 34 s (18 k-points, 14 steps) on 16 vCPUs, summing to 75 s.", "r²SCAN+rVV10 single point with band energies, 3 runs (68 atoms, 16 k-points): from 8 s (bands at 11 k-points) to 24 s (bands at 69 k-points) on 16 vCPUs (AMD EPYC), summing to 52 s.", "Together these used 46 vCPU-minutes."]}}